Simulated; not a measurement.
{"formula": "AgGaTe2", "space_group": "I-42d", "property": "the optical frequencies, with the atoms that move in each", "method": {"name": "lattice dynamics at Γ, starting from the crystal as relaxed in r²SCANh", "program": "our DFT code", "run_in": "r²SCANh", "as_run": ["Our DFT code calculated the vibrations at Γ by perturbation theory in r²SCANh, for the relaxed crystal. The force constants come from a coarser k-mesh than usual, and are corrected by the change that r²SCAN shows between the two."], "in_general": "The harmonic frequencies at the zone centre of the primitive cell are calculated in the ground state's own method and magnetic order, for a metal or an insulator. They leave out the longitudinal shift, anharmonicity and the rest of the zone, so they can't show that a crystal is stable. Against 15 or more crystals' measurements, r²SCAN's and HSE06's highest frequency was typically 2 or 3% off, more if soft. Our DFT code gives the force constants, or VASP the forces on displaced atoms, from which our own scripts take them. The scripts impose the crystal's symmetry and the acoustic sum rule, and find the modes."}, "notes": ["Our DFT code calculated the vibrations at Γ by perturbation theory in r²SCANh, for the relaxed crystal. The force constants come from a coarser k-mesh than usual, and are corrected by the change that r²SCAN shows between the two."], "structure": {"cell": {"a": 6.361, "c": 12.084}, "sites": [["Ag", "4a", 0, 0, 0], ["Ga", "4b", 0, 0, 0.5], ["Te", "8d", 0.2709, 0.25, 0.125]], "relaxed_in": "r²SCANh", "starting_structure": "a measured one from the Crystallography Open Database"}, "values": {"lowest_optical_vibration_at_Γ_in_cm⁻¹": 32, "highest_vibration_at_Γ_without_the_longitudinal_shift_in_cm⁻¹": 205}, "notes_on_the_results": {"notes": ["Optical vibrations at Γ in cm⁻¹, each with the element that has the largest share of its kinetic energy: 32 (×2, 55% Ag), 54 (44% Ag), 57 (69% Ag), 68 (×2, 47% Te), 112 (×2, 57% Ag), 122 (100% Te), 128 (100% Te), 129 (55% Te), 130 (64% Te), 133 (×2, 60% Te), 144 (100% Te), 197 (×2, 60% Ga), 197 (56% Ga), 203 (77% Ga), 205 (×2, 76% Ga). In a polar crystal these are the transverse frequencies.", "Each element's frequency in cm⁻¹, if one of its atoms moved in every primitive cell, all in step, with the other atoms held, as a root mean square over sites and directions: Ag 87, Ga 171 and Te 124. The root mean square of all the frequencies at Γ, with the three acoustic ones as zero, is 130 cm⁻¹."]}, "run_times": {"this_calculation": ["Our DFT code, r²SCANh DFPT Γ-point phonons with their ground state (8 atoms, 16 k-points): 4.5 min on 16 vCPUs (AMD EPYC).", "Our DFT code, r²SCAN DFPT Γ-point phonons with their ground state (8 atoms, 16 k-points): 75 s on 4 vCPUs (AMD EPYC).", "Our DFT code, r²SCAN DFPT Γ-point phonons with their ground state (8 atoms, 147 k-points): 2.5 min on 16 vCPUs (AMD EPYC).", "Together these used 2.0 vCPU-hours."]}}